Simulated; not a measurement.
{"formula": "PuSn3", "space_group": "Pm-3m", "property": "optical response and colour of a metal", "method": {"name": "r²SCAN", "program": "dft", "known_error": "In our tests on 21 metals, its reflectance near 633 nm missed the measured one by 4 percentage points in the median, but by 19 to 28 in copper, TiN and AuAl₂, and in an earlier test by 38 in VN."}, "notes": ["The spectrum is that of independent particles, without local fields or spin–orbit coupling. The free electrons' damping isn't calculated, but taken as 0.1 eV. The transitions between bands are smeared by 0.1 eV, and their lifetimes, which would smooth peaks and dips, are left out.", "A reflectance is a flat surface's at normal incidence, and the colour is that of its mirror reflection in daylight. They and ε are means over polarisations. The film is free-standing and has that mean ε, and the sunlight is AM1.5G. The sphere is far smaller than the wavelength, and a value for a range is a mean over photon energy.", "The lowest plasmon is taken as the first energy at which ε₁ rises through zero with an ε₂ under 2, or under 5 if that zero is sharp. The strongest peak of energy loss can lie far higher. Over 8 eV ε₁ often grazes zero, so the plasmon can be many eV wide, and another zero could have counted. Its energy hasn't been tested against measurement.", "The remaining notes are on the crystal's structure and ground state.", "A partly filled 5f shell has several states in r²SCAN, and a calculation can end in one that is up to 0.1 eV per atom above the lowest, with another gap and another ranking of the magnetic orders. In our tests, r²SCAN's volumes for metals with moments on plutonium ran from 6% too small to 10% too large.", "The ground state's moments on plutonium are the spins alone, without the orbital moments that spin–orbit coupling brings. The real moments on plutonium, and their order, may be quite different, and in many such metals they vanish.", "DFT can miss strong correlation in the 5f bands of plutonium, so the real states at the Fermi level may be quite different.", "r²SCAN can give a metal moments that are too large, or that the real one lacks, and can choose the wrong order."], "caution": "Some of these results are doubtful; see the notes after them.", "structure": {"cell": {"a": 4.672}, "sites": [["Pu", "1a", 0, 0, 0], ["Sn", "3c", 0, 0.5, 0.5]], "relaxed_in": "r²SCAN", "starting_structure": "a measured one from the Crystallography Open Database"}, "values": {"unscreened_plasma_energy_of_free_electrons_eV": 3.79, "lowest_plasmon_eV": 14.01, "interband_onset_eV": null, "reflectance_percent": {"450 nm": 63, "550 nm": 71, "633 nm": 71, "650 nm": 71}, "permittivity_at_633_nm": {"ε1": -17, "ε2": 32}, "interband_ε2": {"0.5 eV": 82, "0.75 eV": 74, "1 eV": 76, "1.25 eV": 63, "1.5 eV": 47, "2 eV": 31, "3 eV": 15, "5 eV": 7.7}, "plasmonic_quality_−ε1/ε2_at_633_nm": 0.52, "colour_CIELAB": {"L*": 87, "a*": -1, "b*": 5, "C*": 5}, "sunlight_absorbed_by_an_opaque_piece_percent": 30, "daylight_through_a_10_nm_film_percent": 15, "width_of_hyperbolic_range_eV": null, "absorption_of_a_small_sphere_in_water_um2_per_um3": {"400 to 700 nm": 12, "700 to 1350 nm": 2.6}, "mean_interband_ε2_from_800_to_2500_nm": 68}, "ground_state": {"method": "r²SCAN", "program": "dft", "energy_above_hull_meV_per_atom": 0, "magnetic_order": "antiferromagnetic"}, "notes_on_the_results": {"notes": ["The free electrons' plasma energy is 3.79 eV (3.8 along c, 3.8 along b and 3.7 along a). The mean ε₁ first rises through zero at 0.61 eV, but with an ε₂ of 80 that is too damped to count as a plasmon. The lowest zero that is sharp, or has little loss, is the plasmon at 14.01 eV.", "The mean ε₂ of the transitions between bands is already over 1 at 0.3 eV, the lowest energy that is looked at, so no onset is given. A clear window, in which it stays under 1 just above the plasmon, is looked for only where the plasmon lies under 5 eV.", "The absorption of a small sphere of it in water has no strong, clear peak between 0.5 and 5 eV, but rises to 69 μm² per μm³ by 5 eV. The sphere's plasmon needs ε₁ near −3.5 and a small ε₂.", "From 0.93 eV to 1.15 eV, ε₁ is negative for one polarisation and positive for another, and that is the widest of several such stretches. But to count as hyperbolic it has to be larger in size than ε₂ in both, and no such range is 0.05 eV wide. Within that stretch it comes nearest at 1.04 eV, where ε is −10 + 73i along b and 11 + 78i along a.", "These are the figures of the magnetic order that is given, and can change much with that order. The plasma energy and colour can be far off if the moments are false. Correlation, which makes the electrons of a narrow f band heavier, is left out, so the real plasma energies are probably lower. Its magnetic order, with its orbitals, has less symmetry than the structure, and so adds to any difference between polarisations. Domains, or warmth, would average that part out. r²SCAN misplaces the f levels of Pu, so the transitions from or to them are unreliable.", "The order of its spins splits polarisations that the structure makes alike, so its contrast between polarisations and any hyperbolic range may owe something to that order, and aren't given as values.", "The remaining notes are on the crystal's structure and ground state.", "In its magnetic order, a distortion strains the crystal by up to 1.0%, which is averaged out in the structure that is given."]}, "run_times": {"this_property": ["r²SCAN single point with independent-particle optics (8 atoms, 432 k-points, 81 empty bands, spin-polarised): 37 min on 4 vCPUs (AMD EPYC)."]}}